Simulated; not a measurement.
{"formula": "Gd2B4O9", "space_group": "P-1", "property": "phonon spectrum", "method": {"name": "harmonic phonons by finite displacements in r²SCAN", "program": "The DFT code for the forces and phonopy 4.13 for the interpolation, with our own scripts for the force constants and sums", "known_error": "In our tests of r²SCAN on magnetic insulators, mostly with a U, the highest optical frequency at Γ, without any longitudinal shift, was typically 1% from the measured one and at worst 35% (17 crystals), and the entropy, which lacks the spins' part, up to 22% too low (4)."}, "notes": ["The force constants are from frozen waves at 8 distinct wavevectors, on a superlattice that is at least 12 Å across.", "The LO–TO splitting is from Born charges and ε∞ found by perturbation theory with PBEsol, on the crystal as relaxed in PBEsol, so the longitudinal modes and the highest frequency are less sure than the rest.", "The optical frequencies at Γ are without the shift of the longitudinal modes.", "The sums over the modes are given whether or not the crystal survives to each temperature, and leave out anharmonicity, thermal expansion and the spins' part.", "An instability between the calculated wavevectors could be missed, as could a weak one to a uniform strain.", "The Debye temperature is that of a Debye spectrum with the same mean frequency, and can lie far from the usual one, which rests on the sound waves.", "The dispersion's lines are in the reciprocal axes of the conventional cell, and run from Γ up to the wave that doubles the primitive cell. A point with * is interpolated, which is least sure for the lowest branches, and can make a real mode imaginary. At ζ = 0 the longitudinal modes have their shift for that direction.", "Wavevectors q are in the reciprocal axes of the conventional cell.", "The remaining notes are on the crystal's structure and ground state.", "The measured crystal that matches it was made under high pressure, and may be only metastable at normal pressure.", "The gap in r²SCAN is typically 20 to 30% too narrow, by our tests.", "r²SCAN can choose the wrong magnetic order, or give one to a crystal that really has none."], "caution": "The crystal's structure or ground state is in some doubt; see the notes after the results.", "structure": {"cell": {"a": 6.2, "b": 6.482, "c": 7.522, "alpha": 102.28, "beta": 97.06, "gamma": 102.55}, "sites": [["Gd", "2i", 0.0475, 0.0917, 0.2847], ["Gd", "2i", 0.3868, 0.6774, 0.3586], ["B", "2i", 0.1264, 0.3566, 0.6527], ["B", "2i", 0.1617, 0.6786, 0.9256], ["B", "2i", 0.2296, 0.3345, 0.981], ["B", "2i", 0.4949, 0.1487, 0.188], ["O", "2i", 0.0051, 0.7855, 0.0177], ["O", "2i", 0.0412, 0.5359, 0.7485], ["O", "2i", 0.0768, 0.8159, 0.4425], ["O", "2i", 0.2615, 0.2642, 0.7908], ["O", "2i", 0.2728, 0.5691, 0.0388], ["O", "2i", 0.2787, 0.4062, 0.5255], ["O", "2i", 0.3135, 0.864, 0.8805], ["O", "2i", 0.3604, 0.2818, 0.1401], ["O", "2i", 0.4337, 0.0482, 0.3226]], "relaxed_in": "r²SCAN", "starting_structure": "a measured one from the Crystallography Open Database"}, "values": {"has_imaginary_modes": false, "highest_frequency_cm-1": 1419, "optical_frequencies_at_gamma_cm-1": [100, 108, 117, 122, 126, 127, 132, 145, 162, 162, 169, 175, 192, 204, 210, 233, 236, 246, 250, 260, 279, 281, 307, 308, 325, 329, 330, 360, 375, 379, 383, 408, 418, 424, 432, 444, 460, 486, 503, 517, 521, 543, 545, 567, 581, 589, 600, 601, 616, 625, 631, 644, 660, 689, 694, 700, 721, 723, 729, 743, 795, 811, 816, 833, 839, 856, 893, 911, 914, 936, 948, 967, 971, 994, 1006, 1039, 1058, 1075, 1079, 1101, 1123, 1155, 1168, 1260, 1266, 1362, 1373], "highest_longitudinal_frequency_at_gamma_cm-1": 1419, "frequencies_at_zone_boundary_cm-1": {"q = (0, 0, 1/2)": [72, 76, 82, 87, 104, 115, 121, 128, 136, 140, 142, 149, 165, 166, 177, 196, 203, 219, 227, 239, 241, 257, 269, 271, 292, 302, 320, 322, 338, 342, 344, 370, 375, 385, 400, 418, 428, 444, 452, 473, 498, 503, 516, 529, 529, 546, 565, 574, 590, 595, 604, 611, 619, 631, 651, 671, 685, 691, 700, 722, 724, 733, 756, 807, 815, 824, 836, 850, 876, 892, 910, 922, 938, 950, 967, 987, 1012, 1017, 1043, 1057, 1067, 1077, 1107, 1129, 1154, 1215, 1265, 1275, 1368, 1389], "q = (1/2, 0, 0)": [77, 90, 90, 104, 113, 119, 125, 126, 129, 132, 151, 153, 171, 187, 197, 199, 212, 215, 235, 235, 239, 250, 276, 279, 297, 309, 315, 327, 330, 337, 354, 364, 384, 389, 404, 410, 420, 433, 454, 460, 482, 490, 505, 526, 538, 550, 555, 575, 590, 601, 613, 615, 641, 643, 653, 659, 673, 688, 713, 714, 722, 722, 749, 777, 791, 813, 829, 858, 881, 891, 927, 936, 958, 961, 982, 992, 1018, 1026, 1031, 1046, 1070, 1080, 1108, 1119, 1158, 1175, 1260, 1277, 1386, 1401], "q = (0, 1/2, 1/2)": [78, 89, 90, 103, 104, 109, 117, 119, 130, 133, 152, 153, 171, 171, 184, 188, 199, 216, 219, 237, 255, 260, 272, 277, 284, 298, 311, 322, 334, 344, 359, 364, 370, 379, 408, 418, 426, 441, 459, 462, 475, 501, 520, 530, 541, 552, 565, 570, 583, 592, 606, 619, 623, 637, 647, 663, 668, 698, 710, 712, 722, 728, 771, 809, 819, 819, 833, 841, 872, 889, 910, 919, 940, 958, 959, 982, 1002, 1018, 1047, 1063, 1083, 1083, 1102, 1147, 1148, 1171, 1265, 1311, 1368, 1375], "q = (0, 1/2, 0)": [81, 82, 89, 92, 104, 108, 119, 125, 128, 134, 151, 153, 161, 167, 189, 205, 212, 222, 229, 232, 251, 256, 272, 275, 294, 300, 312, 329, 337, 339, 339, 368, 370, 381, 412, 416, 425, 432, 438, 478, 497, 501, 507, 520, 537, 555, 561, 571, 595, 597, 609, 614, 622, 637, 649, 660, 684, 694, 708, 717, 726, 731, 759, 800, 811, 822, 830, 841, 867, 887, 912, 918, 947, 949, 973, 978, 987, 1012, 1052, 1064, 1083, 1090, 1092, 1147, 1151, 1199, 1278, 1284, 1363, 1373], "q = (1/2, 1/2, 0)": [85, 96, 99, 104, 105, 112, 113, 127, 143, 151, 160, 170, 173, 193, 204, 206, 220, 225, 226, 233, 235, 256, 265, 276, 280, 304, 309, 324, 331, 352, 353, 356, 382, 383, 407, 408, 421, 432, 449, 459, 476, 497, 505, 529, 532, 545, 556, 574, 584, 593, 610, 610, 640, 643, 663, 668, 670, 678, 714, 716, 722, 739, 762, 779, 792, 814, 829, 857, 880, 896, 927, 929, 948, 967, 982, 990, 1000, 1012, 1043, 1057, 1075, 1085, 1114, 1117, 1147, 1151, 1276, 1296, 1379, 1400], "q = (1/2, 1/2, 1/2)": [85, 92, 93, 108, 108, 112, 120, 125, 143, 153, 154, 173, 175, 176, 204, 212, 221, 224, 227, 234, 238, 251, 263, 267, 296, 300, 318, 319, 327, 339, 358, 362, 378, 383, 402, 420, 429, 444, 449, 462, 462, 490, 508, 518, 523, 546, 560, 582, 590, 597, 601, 616, 638, 640, 659, 665, 674, 674, 711, 722, 726, 735, 749, 781, 810, 816, 833, 849, 880, 892, 927, 931, 956, 972, 979, 987, 997, 1012, 1045, 1060, 1072, 1076, 1109, 1119, 1150, 1152, 1258, 1321, 1376, 1394], "q = (1/2, 0, 1/2)": [89, 90, 98, 98, 108, 120, 123, 127, 142, 143, 151, 166, 167, 190, 195, 197, 212, 214, 227, 236, 243, 244, 277, 277, 296, 308, 317, 322, 324, 339, 362, 370, 374, 380, 406, 410, 425, 433, 454, 464, 491, 496, 504, 514, 530, 544, 553, 576, 585, 587, 611, 618, 644, 645, 660, 666, 673, 681, 713, 714, 720, 722, 748, 780, 810, 814, 832, 861, 878, 894, 940, 941, 947, 947, 976, 996, 1013, 1031, 1039, 1047, 1072, 1072, 1111, 1118, 1158, 1162, 1271, 1276, 1377, 1415]}, "dispersion_cm-1": {"(ζ, 0, 0)": {"ζ = 0": [0, 0, 0, 100, 108, 117, 123, 126, 130, 135, 145, 162, 169, 171, 190, 192, 204, 226, 233, 236, 246, 250, 265, 281, 292, 307, 317, 327, 329, 330, 360, 378, 383, 386, 408, 418, 424, 432, 444, 461, 488, 503, 517, 521, 543, 549, 567, 583, 591, 600, 602, 616, 625, 631, 645, 671, 690, 694, 700, 721, 723, 730, 743, 795, 811, 816, 833, 854, 858, 893, 911, 917, 948, 964, 971, 985, 994, 1033, 1053, 1058, 1076, 1079, 1101, 1123, 1155, 1191, 1261, 1266, 1373, 1397], "ζ = 1/4*": [43, 57, 89, 101, 107, 117, 122, 126, 131, 132, 149, 155, 167, 185, 189, 200, 206, 222, 225, 237, 247, 258, 270, 276, 293, 312, 314, 320, 330, 335, 357, 374, 376, 392, 408, 416, 425, 439, 442, 450, 484, 506, 508, 529, 543, 549, 558, 577, 586, 602, 609, 617, 629, 639, 646, 665, 688, 696, 704, 711, 721, 734, 746, 786, 797, 812, 830, 859, 869, 894, 921, 924, 956, 963, 977, 983, 1004, 1032, 1041, 1054, 1068, 1092, 1098, 1122, 1156, 1183, 1259, 1273, 1379, 1399], "ζ = 1/2": [77, 90, 90, 104, 113, 119, 125, 126, 129, 132, 151, 153, 171, 187, 197, 199, 212, 215, 235, 235, 239, 250, 276, 279, 297, 309, 315, 327, 330, 337, 354, 364, 384, 389, 404, 410, 420, 433, 454, 460, 482, 490, 505, 526, 538, 550, 555, 575, 590, 601, 613, 615, 641, 643, 653, 659, 673, 688, 713, 714, 722, 722, 749, 777, 791, 813, 829, 858, 881, 891, 927, 936, 958, 961, 982, 992, 1018, 1026, 1031, 1046, 1070, 1080, 1108, 1119, 1158, 1175, 1260, 1277, 1386, 1401]}, "(0, ζ, 0)": {"ζ = 0": [0, 0, 0, 100, 108, 117, 125, 126, 129, 135, 145, 162, 166, 169, 184, 202, 204, 225, 233, 241, 246, 250, 269, 281, 304, 307, 311, 325, 329, 330, 360, 375, 380, 383, 408, 418, 424, 433, 444, 461, 488, 503, 517, 521, 543, 545, 567, 582, 590, 600, 603, 616, 625, 631, 648, 661, 694, 696, 700, 721, 723, 731, 757, 795, 811, 816, 833, 841, 864, 893, 911, 918, 943, 948, 971, 971, 994, 1007, 1051, 1058, 1079, 1095, 1101, 1155, 1166, 1190, 1266, 1275, 1363, 1373], "ζ = 1/4*": [46, 54, 79, 98, 107, 112, 115, 123, 128, 140, 146, 155, 161, 177, 187, 196, 208, 223, 234, 239, 244, 254, 272, 279, 297, 303, 313, 327, 332, 333, 350, 373, 376, 380, 409, 419, 425, 431, 442, 469, 491, 506, 513, 518, 539, 550, 565, 578, 589, 602, 604, 616, 622, 631, 651, 661, 686, 697, 705, 720, 723, 732, 758, 797, 811, 819, 831, 841, 865, 891, 910, 919, 946, 948, 972, 975, 991, 1009, 1055, 1058, 1081, 1092, 1098, 1151, 1158, 1195, 1273, 1279, 1363, 1373], "ζ = 1/2": [81, 82, 89, 92, 104, 108, 119, 125, 128, 134, 151, 153, 161, 167, 189, 205, 212, 222, 229, 232, 251, 256, 272, 275, 294, 300, 312, 329, 337, 339, 339, 368, 370, 381, 412, 416, 425, 432, 438, 478, 497, 501, 507, 520, 537, 555, 561, 571, 595, 597, 609, 614, 622, 637, 649, 660, 684, 694, 708, 717, 726, 731, 759, 800, 811, 822, 830, 841, 867, 887, 912, 918, 947, 949, 973, 978, 987, 1012, 1052, 1064, 1083, 1090, 1092, 1147, 1151, 1199, 1278, 1284, 1363, 1373]}, "(0, 0, ζ)": {"ζ = 0": [0, 0, 0, 100, 108, 117, 122, 126, 127, 132, 145, 162, 162, 169, 177, 204, 207, 214, 233, 246, 250, 260, 263, 281, 286, 307, 316, 326, 329, 330, 360, 377, 379, 383, 408, 419, 424, 433, 444, 462, 492, 503, 517, 521, 543, 546, 567, 581, 590, 600, 602, 616, 625, 631, 649, 662, 689, 694, 705, 721, 723, 730, 753, 806, 811, 816, 833, 848, 881, 893, 911, 917, 936, 948, 971, 994, 998, 1011, 1047, 1058, 1076, 1079, 1101, 1128, 1155, 1211, 1266, 1271, 1373, 1381], "ζ = 1/4*": [41, 45, 77, 98, 103, 109, 122, 124, 130, 135, 150, 152, 165, 167, 178, 200, 203, 213, 236, 244, 254, 256, 264, 271, 291, 304, 317, 325, 334, 337, 350, 371, 377, 388, 405, 417, 429, 435, 448, 467, 493, 504, 516, 524, 539, 546, 566, 578, 590, 597, 604, 613, 620, 631, 653, 666, 687, 692, 703, 721, 724, 732, 754, 807, 813, 820, 834, 849, 878, 893, 911, 919, 937, 949, 969, 989, 1007, 1013, 1045, 1057, 1072, 1078, 1104, 1128, 1155, 1213, 1265, 1273, 1370, 1386], "ζ = 1/2": [72, 76, 82, 87, 104, 115, 121, 128, 136, 140, 142, 149, 165, 166, 177, 196, 203, 219, 227, 239, 241, 257, 269, 271, 292, 302, 320, 322, 338, 342, 344, 370, 375, 385, 400, 418, 428, 444, 452, 473, 498, 503, 516, 529, 529, 546, 565, 574, 590, 595, 604, 611, 619, 631, 651, 671, 685, 691, 700, 722, 724, 733, 756, 807, 815, 824, 836, 850, 876, 892, 910, 922, 938, 950, 967, 987, 1012, 1017, 1043, 1057, 1067, 1077, 1107, 1129, 1154, 1215, 1265, 1275, 1368, 1389]}}, "density_of_states": {"bin_width_cm-1": 100, "percent_of_modes": [4, 14, 11, 10, 8, 10, 9, 7, 7, 7, 6, 4, 2, 2, 0]}, "mean_frequency_cm-1": 578, "mean_frequency_by_element_cm-1": {"Gd": 134, "B": 858, "O": 552}, "debye_temperature_of_the_mean_frequency_K": 1109, "widest_gap_cm-1": 41, "branch_groups": [{"branches": 70, "range_cm-1": [0, 901], "kinetic_energy_percent": {"O": 66, "Gd": 17, "B": 16}}, {"branches": 16, "range_cm-1": [908, 1220], "kinetic_energy_percent": {"B": 61, "O": 39}}, {"branches": 2, "range_cm-1": [1255, 1321], "kinetic_energy_percent": {"B": 67, "O": 33}}, {"branches": 2, "range_cm-1": [1362, 1419], "kinetic_energy_percent": {"B": 72, "O": 28}}], "zero_point_energy_meV_per_atom": 107.5, "vibrational_free_energy_meV_per_atom": {"50 K": 107, "100 K": 106, "200 K": 101, "298 K": 90, "600 K": 29, "1000 K": -100}, "vibrational_entropy_J_per_K_mol_atoms": {"50 K": 0.7, "100 K": 2.9, "200 K": 8.0, "298 K": 12.9, "600 K": 25.3, "1000 K": 36.5}, "isochoric_heat_capacity_J_per_K_mol_atoms": {"50 K": 1.7, "100 K": 4.9, "200 K": 10.2, "298 K": 14.3, "600 K": 20.6, "1000 K": 23.1}, "isochoric_specific_heat_at_298_K_J_per_g_K": 0.427, "mean_on_site_force_constant_N_per_m": {"Gd": 212, "B": 533, "O": 365}, "rms_displacement_along_one_axis_at_298_K_Å": {"Gd": 0.063, "B": 0.064, "O": 0.071}, "rms_displacement_along_one_axis_at_0_K_Å": {"Gd": 0.03, "B": 0.049, "O": 0.051}, "rms_displacement_by_axis_at_298_K_Å": {"Gd": {"a": 0.064, "b": 0.062, "c": 0.059}, "B": {"a": 0.062, "b": 0.064, "c": 0.063}, "O": {"a": 0.068, "b": 0.071, "c": 0.07}}}, "ground_state": {"method": "r²SCAN", "program": "dft", "energy_above_hull_meV_per_atom": 0, "magnetic_order": "antiferromagnetic", "kind_of_order_is_decided_in_this_method": false}, "notes_on_the_results": {"notes": ["The zone's boundary is listed only where a wave doubles the cell. The softest mode there has 88% of its kinetic energy on Gd, and moves the atoms mostly along a. Gd moves furthest.", "The forces are those of its calculated antiferromagnetic order at 0 K.", "The remaining notes are on the crystal's structure and ground state.", "The magnetic order is undecided, since the lowest states are too close to rank with confidence.", "The gap depends on the order: in r²SCAN and on the same k-points, another state, with a net moment of 7.0 μB per formula unit, has a gap that is 0.05 eV narrower."]}, "run_times": {"this_property": ["r²SCAN single point, 415 runs (spin-polarised): from 17 s (30 atoms, 48 k-points) to 2.4 min (60 atoms, 24 k-points) on 16 vCPUs, summing to 6.8 h.", "PBEsol single point, 2 runs (30 atoms, spin-polarised): 16 s (36 k-points) and 48 s (144 k-points) on 16 vCPUs (AMD EPYC).", "PBEsol relaxation (30 atoms, 36 k-points, spin-polarised, 7 steps): 30 s on 16 vCPUs (AMD EPYC).", "PBEsol single point with band energies, 2 runs (30 atoms, 144 k-points, spin-polarised): 66 s (bands at 75 k-points) and 83 s (bands at 143 k-points) on 16 vCPUs (AMD EPYC).", "PBEsol DFPT permittivity and Born charges with their ground state (30 atoms, 36 k-points, further k-points of its own for the field's response, spin-polarised): 95 s on 16 vCPUs (Intel Xeon).", "phonopy, phonon spectrum and thermal properties from given force constants (30 atoms): 18 s on 4 vCPUs (AMD EPYC).", "phonopy, phonon density of states from given force constants (30 atoms): 8 s on 4 vCPUs (AMD EPYC).", "phonopy, phonon dispersion from given force constants (30 atoms): 2 s on 4 vCPUs (AMD EPYC).", "Together these used 110 vCPU-hours."]}}